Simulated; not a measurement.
{"formula": "PbVWO6", "space_group": "C2", "property": "refractive index and optical absorption", "method": {"name": "r²SCAN+U by independent particles, moved to HSE06's gap, without excitons, local fields, phonons or spin–orbit coupling", "program": "dft", "known_error": "We have no test on magnets, and in our tests on 54 other crystals with direct gaps over 1.2 eV, it missed the refractive index measured below the gap by 3% on average."}, "notes": ["HSE06 can hold up moments and open a false gap in a compound that is really a metal, as many with one d electron or a mixed valence are.", "The onsets share the error of HSE06's gap. In our tests on seven magnetic oxides of Ti or V, HSE06's gap was 0.9 to 2.2 eV wider than the measured one.", "Coordinates of k are in the reciprocal axes of the conventional cell.", "The remaining notes are on the crystal's structure and ground state.", "r²SCAN+U can choose the wrong magnetic order, or give one to a crystal that really has none.", "A U can give moments to a compound with one d electron that really has none, as it does the metal SrVO₃, and VO₂, whose ions really pair."], "caution": "Some of these results are doubtful; see the notes after them.", "values": {"refractive_index_at_long_wavelengths": 2.28, "electronic_permittivity": 5.2, "refractive_index_at_589_nm": 2.4, "refractive_index_at_589_nm_by_polarisation": {"at 27° from c": 2.28, "along b": 2.39, "at 29° from a": 2.52}, "birefringence_at_long_wavelengths": 0.189, "birefringence_at_589_nm": 0.232, "abbe_number": null, "onset_of_direct_absorption_at_1_per_μm_eV": 2.58, "onset_above_band_gap_eV": 0.24, "onset_of_direct_absorption_at_10_per_μm_eV": 2.77, "direct_absorption_at_589_nm_per_μm": 0, "efficiency_of_an_ideal_solar_cell_0.5_μm_thick_by_direct_absorption_percent": 8.9}, "structure": {"cell": {"a": 5.078, "b": 9.065, "c": 5.338, "beta": 91.36}, "sites": [["Pb", "2a", 0, 0, 0], ["V", "2b", 0, 0.3328, 0.5], ["W", "2b", 0, 0.658, 0.5], ["O", "4c", 0.1162, 0.4967, 0.2999], ["O", "4c", 0.1955, 0.1852, 0.2929], ["O", "4c", 0.1981, 0.7996, 0.3031]], "relaxed_in": "r²SCAN+U (U = 1 eV on V and 3 eV on W)", "starting_structure": "a calculated one from the Alexandria database"}, "ground_state": {"method": "r²SCAN+U", "program": "dft", "energy_above_hull_meV_per_atom": 43, "magnetic_order": "ferromagnetic", "kind_of_order_is_decided_in_this_method": false}, "notes_on_the_results": {"notes": ["Every transition is moved up by 1.30 eV, which makes the least direct gap 2.52 eV, as in HSE06. The band gap in HSE06 is 2.34 eV, and without phonons nothing is absorbed between the two.", "The transition across r²SCAN+U's least direct gap, at the zone-boundary point k = (0, 1, 0), is weak: its Kane energy 2|p|²/m is 0.01 eV, as a mean over polarisations. No transition at that point up to 3.0 eV higher has a mean Kane energy of 1 eV.", "Some polarisation reaches 1 per μm at 2.55 eV, and at 2.73 eV all of them do, a spread of 0.18 eV. The first polarisation lies along b and the last perpendicular to the ab plane, 90° apart.", "Up to 10 eV, the mean ε₂, smoothed by 0.1 eV, has peaks of 1.2 at 2.8 eV and 6.7 at 6.3 eV.", "The mean index rises by 0.1777 from 656 to 486 nm, for an Abbe number of 7.9, which doesn't count, since the crystal absorbs at or near those wavelengths.", "Sunlight (AM1.5G) offers 8.4 mA/cm² above the band gap of 2.34 eV, of which a film 500 nm thick on a mirror, with no reflection at its front, absorbs 4.8 by direct transitions. With only the radiative loss of a perfect absorber with that gap, a film's efficiency would be 8.9%. That is as uncertain as the absorption near the edge.", "The shift exceeds the gap that it corrects, so the strength of the absorption near the edge is uncertain. Where that absorption is strong, the index is uncertain too, even at long wavelengths. In a magnet one shift for all transitions is crude, and those within an ion's own shell, which colour many such crystals, are missing. If p, d or f levels of Pb and W form a band edge, spin–orbit coupling mixes them, which can brighten a weak or forbidden transition, though not one that parity forbids, and can shrink the spread between polarisations.", "The remaining notes are on the crystal's structure and ground state.", "The magnetic order is undecided, since the lowest states are too close to rank with confidence.", "The gap depends on the order: in r²SCAN+U and on the same k-points, another state, with opposed spins and no net moment, has a gap that is 0.18 eV wider."]}, "run_times": {"this_property": ["HSE06 single point with band energies (9 atoms, 4×4×4 k-mesh, bands at 2 k-points, spin-polarised): 46 s on 16 vCPUs (Intel Xeon).", "r²SCAN+U single point with independent-particle optics (9 atoms, 384 k-points, 77 bands, k·p interpolation between the k-points, spin-polarised): 25 s on 16 vCPUs (AMD EPYC).", "r²SCAN+U single point with independent-particle optics (9 atoms, 384 k-points, 1 k-point for the optics, 23 empty bands, spin-polarised): 21 s on 16 vCPUs (AMD EPYC).", "Together these used 25 vCPU-minutes."]}}